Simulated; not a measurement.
{"formula": "TiTa4Nb5", "space_group": "P4/mmm", "property": "plasma frequency and Fermi velocity", "method": {"name": "r²SCAN", "program": "The DFT code and BoltzTraP2 26.3.1", "known_error": "In our tests on 28 metals, its plasma frequencies missed the measured ones by 13% in the median and were mostly too high, most of all in the magnets Fe and FeSn, at 1.7 and 2.6 times the measured."}, "notes": ["BoltzTraP2 interpolated the bands from 2520 irreducible k-points. The sums over the Fermi surface are at 300 K, without spin–orbit coupling. The plasma frequency is Drude's, unscreened. All electrons are taken to have one mean free path λ, which isn't calculated. Correlations that make electrons heavier are left out.", "These are the figures of the magnetic order that is given, and can change much with that order.", "The remaining notes are on the crystal's structure and ground state.", "r²SCAN can give a metal moments that are too large, or that the real one lacks, and can choose the wrong order."], "values": {"plasma_frequency_eV": 5.92, "rms_fermi_velocity_1e5_m_per_s": 4.22, "resistivity_times_mean_free_path_1e-16_ohm_m2": 6.42, "lowest_plasma_frequency_eV": 4.38, "highest_plasma_frequency_eV": 6.55, "resistivity_times_mean_free_path_along_best_axis_1e-16_ohm_m2": 5.22, "resistivity_times_mean_free_path_along_worst_axis_1e-16_ohm_m2": 11.9}, "structure": {"cell": {"a": 3.309, "c": 16.41}, "sites": [["Ti", "1a", 0, 0, 0], ["Ta", "2g", 0, 0, 0.1988], ["Ta", "2g", 0, 0, 0.4001], ["Nb", "1d", 0.5, 0.5, 0.5], ["Nb", "2h", 0.5, 0.5, 0.1005], ["Nb", "2h", 0.5, 0.5, 0.2987]], "relaxed_in": "r²SCAN", "starting_structure": "a calculated one from the Alexandria database"}, "ground_state": {"method": "r²SCAN", "program": "dft", "energy_above_hull_meV_per_atom": 28, "magnetic_order": "antiferromagnetic"}, "notes_on_the_results": {"notes": ["The plasma frequency is 6.55 eV in the ab plane and 4.38 along c, with a root mean square of 5.92. On their own k-mesh, these sums have 1.35 states per eV and atom at the Fermi level.", "The resistivity times λ is 5.22 × 10⁻¹⁶ Ω m² in the ab plane and 11.9 along c, with a harmonic mean of 6.42."]}, "run_times": {"this_property": ["r²SCAN single point with band energies, 21 runs (20 atoms, 256 k-points, spin-polarised): from 39 s (bands at 30 k-points) to 2.4 min (bands at 320 k-points) on 16 vCPUs (AMD EPYC), summing to 32 min.", "BoltzTraP2, band interpolation and Boltzmann transport, 6 runs (20 atoms): from 8 s (44 bands, 30 irreducible k-points) to 96 s (46 bands, 2,520 irreducible k-points) on 4 vCPUs (AMD EPYC), summing to 2.8 min.", "Together these used 8.7 vCPU-hours."]}}